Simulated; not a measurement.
{"formula": "TlMnCl3", "space_group": "Pm-3m", "property": "relaxed structure and ground state", "method": {"name": "revPBE", "program": "dft", "in_general": "The crystal is relaxed with density functional theory in a plane-wave PAW code, using revPBE, a GGA functional, with spin. DFT starts from a learned potential's guess (PET-MAD or PET-OMat) where that lies near the starting structure, and from the starting structure too where the guess goes far. A few collinear magnetic orders are tried wherever a moment survives, and the relaxation keeps the starting symmetry unless such an order lowers it. All this is at 0 K, for perfectly ordered crystals, without zero-point energy, spin–orbit coupling, a Hubbard U or long-range dispersion forces.", "caveats": ["Spin–orbit coupling, which is left out, may narrow this gap. In our tests on 202 insulators with thallium, pooled over methods from PBE and r²SCAN to hybrids and G₀W₀, it took 0.15 eV off the gap in the median, and up to 1.0."]}, "structure": {"cell": {"a": 5.132}, "sites": [["Tl", "1a", 0, 0, 0], ["Mn", "1b", 0.5, 0.5, 0.5], ["Cl", "3c", 0, 0.5, 0.5]], "relaxed_in": "revPBE", "starting_structure": "a calculated one from the Materials Project", "before_relaxation": {"space_group": "Pm-3m", "cell": {"a": 5.069}, "sites": [["Tl", "1a", 0, 0, 0], ["Mn", "1b", 0.5, 0.5, 0.5], ["Cl", "3c", 0, 0.5, 0.5]]}}, "values": {"volume_Å3_per_atom": 27.04, "density_g_per_cm3": 4.49, "formation_energy_eV_per_atom": -1.067, "band_gap_eV": 2.79, "least_direct_gap_eV": 2.81, "magnetic_order": "antiferromagnetic", "net_spin_moment_μB_per_formula_unit": 0.0, "largest_atomic_spin_moment_μB": 4.35}, "notes_on_the_results": {"notes": ["Relaxed TlMnCl₃: space group Pm-3m, 5 atoms in the primitive cell, 27.04 Å³ per atom, 4.49 g/cm³", "Neighbours: Tl has 12 Cl at 3.63 Å [TlCl₁₂ cuboctahedron]. Mn has 6 Cl at 2.57 Å [MnCl₆ octahedron]. Cl has 2 Mn at 2.57 Å (180° apart) and 4 Tl at 3.63 Å.", "Formation energy: −1.067 eV per atom, from hcp Tl (space group P6_3/mmc), α-Mn (space group I-43m, taken as ferrimagnetic, unlike the real metal) and Cl₂ molecules.", "Magnetism: antiferromagnetic, with no net moment. Spins are opposed in all of the Mn–Mn pairs at 5.13 Å and in none at 7.26 Å. The spins form alternating (111) layers, 3.0 Å apart. The pairs that Cl bridges at over 140° are Mn–Cl–Mn at 5.13 Å (180°), all opposed. The moments within atomic spheres, whose radii are about 0.4 of each atom's shortest bond and so grow with it, are Mn ±4.35 μB.", "This is the lowest state found from four collinear starts. On the structure relaxed from parallel spins, rougher runs with fewer k-points give the states these energies in meV per Mn, by the share of Mn–Mn pairs that are opposed: this order (all at 5.16 Å), −74; 2/3 at 5.16 Å, −55; 1/3 at 5.16 Å, −30; parallel, 0. With each relaxed and with the full k-points, this state lies 77 meV per Mn below parallel spins.", "Band gap (revPBE): 2.79 eV, indirect. The least direct gap is 2.81 eV. That is in the zone of the magnetic cell, which is twice as large as the crystal's primitive cell and folds its bands. Spin–orbit coupling, which is left out, may narrow this gap. In our tests on 202 insulators with thallium, pooled over methods from PBE and r²SCAN to hybrids and G₀W₀, it took 0.15 eV off the gap in the median, and up to 1.0."]}, "run_times": {"this_calculation": ["The learned potential PET-OMat, first guess at the structure, which DFT may not use (5 atoms): 7 s on 4 vCPUs (AMD EPYC).", "revPBE single point, 6 runs (spin-polarised): from 3 s (5 atoms, 5×5×5 k-mesh) to 4 s (10 atoms, 32 k-points, light settings) on 4 vCPUs (AMD EPYC), summing to 20 s.", "revPBE relaxation, 4 runs (spin-polarised): from 5 s (5 atoms, 7×7×7 k-mesh, 2 steps) to 7 s (10 atoms, 5×5×5 k-mesh, 2 steps) on 4 vCPUs (AMD EPYC), summing to 25 s.", "revPBE single point with band energies, 2 runs (10 atoms, 5×5×5 k-mesh, spin-polarised): 5 s (bands at 6 k-points) and 7 s (bands at 21 k-points) on 4 vCPUs (AMD EPYC).", "Together these used 4.3 vCPU-minutes."]}}